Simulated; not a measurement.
{"step": "Si2H6* + F* → SiH3SiH2* + HF*", "face": "TaSi₂(10-12)", "about": "Part of a network of reactions for the thermal atomic layer deposition of TaSi2 on itself. The slab was cut from the crystal at rev-vdW-DF2's lattice (a = 4.800, c = 6.586 Å), and is 7.6 Å thick, with its lowest 52% of atoms held and Si outermost. In rev-vdW-DF2 it had the lowest surface energy of 24 endings of 6 low-index faces that aren't polar, each in its smallest cell, at chemical potentials midway between those of the film's equilibria with its two neighbouring solids. In rev-vdW-DF2's tests of this slab with Cl, CO and an adatom, a finer k-mesh than the energies' moved an energy of adsorption by up to 0.009 eV (0.6%), a wider cell (where the site was the same) by 0.01 eV (0.7%), and more held layers by 0.06 eV (3.8%), where the percentages are of those energies' mean size.", "method": "Plane-wave PAW DFT in our DFT code. rev-vdW-DF2 made the structures and vibrations, from starts that learned potentials proposed, and r²SCAN+rVV10, optB88-vdW and RPBE are single points on those structures. optB88-vdW is close kin to rev-vdW-DF2, so their agreement shows little, and RPBE has no dispersion, so it binds large fragments too weakly. A star marks what is adsorbed. Each fragment is alone in its cell on a clean face, where a film that grows is crowded and rough. Energies are electronic, with no zero-point energy unless they say so. The slab is Ta27Si60, with its lowest 45 atoms held, in a cell of 1.53 nm² by 25 Å, with a dipole correction. Its k-mesh is 2×2 shifted for structures and 3×3 shifted for energies, which are extrapolated from a Gaussian smearing of 0.2 eV. Each energy had a search for lower electronic states. rev-vdW-DF2's also tested for a magnet, and the other methods have spin only where it found one. Wavenumbers are with the slab held still, so by the reduced mass the stretch of a bond to one of its atoms is too low, by up to about half where that atom is much the lighter. Reactants and products are each at their lowest found, and apart, from runs that aren't among those timed here. For a metal complex that any cycle doses, a whole silane, H2, O2, O3 and N2O, that is only among the forms in which it lands from the gas. Atoms count as bonded within 1.22 times the sum of their covalent radii plus 0.1 Å, and hollows of different stacking aren't told apart.", "search": "The learned potential PET-MAD began 18 scans and 40 guesses with the bonds half made, and refined the lowest, which it also tried at 24 other places. Another learned potential climbed from 32 copies of the lowest tops. DFT tried 4 of the lowest paths, and a lower one may exist. Moves between sites and conformers are taken to be faster than the step. One calculator jumped between all these structures, which is the likely cause of any warning on its trajectory's energy.", "known_errors": ["Against 15 barriers of small molecules on Ru, Rh, Ir and NiAl, derived from measurements (three are those of functionals that match molecular beams, one of them RPBE), the mean absolute error was 0.41 eV (46% of the mean size) in rev-vdW-DF2, 0.50 (55%) in r²SCAN+rVV10, 0.35 (39%) in optB88-vdW and 0.16 (18%) in RPBE. On average rev-vdW-DF2 put the 7 from the gas 0.56 eV (77%) too low, the 5 splittings on the surface 0.29 eV (31%) too low and the 3 recombinations 0.28 eV (22%) too high. In rev-vdW-DF2, 29 differences between them of over 0.2 eV (0.87 on average) were 58% off, and 86% had the right sign. So rev-vdW-DF2 missed our pass mark (0.2 eV and 25%, with differences under 50% off and 85% right in sign). RPBE met it. Trends between faces are barely tested. No measured case had a halogen, a precursor or a large ligand, or was on Mo or a silicide.", "A random 162 steps were searched again on PET-MAD alone, about three times as hard and from another seed. In rev-vdW-DF2 its top was over 0.1 eV lower (about 14% of a typical barrier) in 24, and that much higher in 11. Only 10 of the lower ones were converged saddles that lead to the products, and those were at most 0.5 eV lower.", "As a test of the program alone, VASP made r²SCAN+rVV10 single points on the same structures for 1099 steps of smaller fragments without spin. Its barriers differed from our DFT code's by a mean 0.004 eV (0.6% of their mean size), and by at most 0.03."], "outcome": "The top is a saddle that was converged on DFT's forces, with a negative curvature along its mode. DFT relaxations from its two sides gave the structures before and after it. Those could stop at 0.05 eV/Å, so either may be a shelf and no true minimum.", "in_rev-vdW-DF2": {"apart": {"Si2H6*": "Si to 1 Si and 2 Ta; H to 1 Ta; Si to 1 Si and 1 Ta; H to 1 Si", "F*": "F to 1 Si", "HF*": "no bond to the slab", "SiH3SiH2*": "Si to 2 Si and 1 Ta; H to 1 Ta (×3); Si to 2 Si and 2 Ta"}, "along_the_path": {"before": {"eV_against_the_top_on_the_structures_mesh": -0.76, "parting_Si5–H8_Å": 1.51, "forming_H8–F9_Å": 2.73, "bonded": "F to 1 Ta"}, "top": {"eV_against_the_top_on_the_structures_mesh": 0.0, "parting_Si5–H8_Å": 1.82, "forming_H8–F9_Å": 1.27, "bonded": "Si to 1 Si; H to 1 Si; F to 1 Ta"}, "after": {"eV_against_the_top_on_the_structures_mesh": -0.63, "parting_Si5–H8_Å": 4.3, "forming_H8–F9_Å": 0.95, "bonded": "Si to 1 Si"}}, "at_the_top": {"bonds_to_the_slab_Å": {"Si5–Si(s)": [2.58], "H8–Si(s)": [1.89], "F9–Ta(s)": [2.17]}, "own_bonds_Å": {"Si1–H2": 1.49, "Si1–H3": 1.49, "Si1–H4": 1.5, "Si1–Si5": 2.36, "Si5–H6": 1.5, "Si5–H7": 1.49, "Si5–H8": 1.82, "H8–F9": 1.27}, "bader_charge_e": -0.44, "bader_charges_e": {"Si1": 2.04, "H2": -0.65, "H3": -0.64, "H4": -0.64, "Si5": 1.38, "H6": -0.62, "H7": -0.62, "H8": 0.02, "F9": -0.71}, "work_function_eV": {"clean": 4.94, "with_it": 4.71}, "d_band_centre_of_the_bonded_atoms_when_clean_eV": 0.61, "largest_move_of_a_slab_atom_Å": 0.21, "wavenumbers_cm-1": "935i 42 51 83 104 127 132 184 292 333 376 407 459 472 599 657 708 831 888 904 908 997 2130 2138 2148 2153 2173", "structure_Å": "Si1 0.00 0.00 3.00; H2 -0.68 1.24 2.53; H3 -0.79 -1.20 2.60; H4 0.12 0.05 4.49; Si5 2.19 -0.12 2.12; H6 3.07 -1.02 2.93; H7 2.81 1.24 2.06; H8 1.81 -1.44 0.93; F9 1.26 -2.58 0.93; Si(s) 2.63 -0.38 -0.41; Ta(s) 1.67 -3.02 -1.15"}}, "run_times": ["a search for a fragment's poses with the learned potential PET-MAD (95 atoms): 487 s on 16 vCPUs (AMD EPYC).", "a search for a step's saddles with the learned potential PET-MAD (96 atoms): 1,976 s on 16 vCPUs (AMD EPYC).", "rev-vdW-DF2 search for a saddle and its ends in our DFT code, with the learned potential PET-MAD choosing the steps, 3 runs (96 atoms): 1,049 to 4,867 s each on 16 vCPUs (AMD EPYC).", "rev-vdW-DF2 relaxation of a slab in our DFT code (87 atoms): 36 s on 16 vCPUs (AMD EPYC).", "rev-vdW-DF2 single point on a slab in our DFT code, with a search for lower electronic states, 3 runs (87 to 96 atoms): 24 to 478 s each on 16 vCPUs (AMD EPYC).", "r²SCAN+rVV10 single point on a slab in our DFT code, with a search for lower electronic states, 2 runs (87 to 96 atoms): 135 to 269 s each on 16 vCPUs (AMD EPYC).", "optB88-vdW single point on a slab in our DFT code, with a search for lower electronic states, 2 runs (87 to 96 atoms): 43 to 90 s each on 16 vCPUs (AMD EPYC).", "RPBE single point on a slab in our DFT code, with a search for lower electronic states, 2 runs (87 to 96 atoms): 48 to 71 s each on 16 vCPUs (AMD EPYC).", "searches for saddles and their ends with a learned potential, and not DFT (96 atoms): 22 s on one shared H100.", "rev-vdW-DF2 relaxation of a held top in our DFT code, with the learned potential PET-MAD choosing the steps (96 atoms): 275 s on 16 vCPUs (AMD EPYC).", "rev-vdW-DF2 force constants of an adsorbate by finite differences in our DFT code, 2 runs (96 atoms): 542 to 694 s each on 16 vCPUs (AMD EPYC)."]}